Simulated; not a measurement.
{"material": "In₀.₀₆₂₅Al₀.₂₅Ga₀.₆₈₇₅N/In₀.₁₂₅Al₀.₇₅Ga₀.₁₂₅N on AlN(0001)", "family": "junctions of wurtzite nitrides and oxides", "design": {"substrate": "AlN", "face": "0001", "first": "In0.0625Al0.25Ga0.6875N", "second": "In0.125Al0.75Ga0.125N"}, "junction": "In₀.₀₆₂₅Al₀.₂₅Ga₀.₆₈₇₅N/In₀.₁₂₅Al₀.₇₅Ga₀.₁₂₅N on AlN(0001)", "substrate": "AlN", "face": "0001", "method": "VASP. Each layer is strained to the substrate's lattice and relaxed in r²SCAN+rVV10. Its band edges are HSE06's, plus the shift that spin–orbit coupling gives the valence edge in r²SCAN. A superlattice of the two, relaxed in r²SCAN, lines them up. An alloy's conduction edge is the centre of its lowest unfolded valley.", "check_against_measurements": {"summary": "Against ten measured wurtzite junctions, all with GaN or ZnO as one side, changes in the barrier for holes were worse than predicting none. That comes from ScAlN on GaN, which missed a second-hand value (Jin et al., 2020, as quoted by Lonergan et al., 2026) by 0.79 eV. Our DFT code gives the same barrier within 0.01, and the cause is unchecked. Scandium was left out of these rules after that was seen. The other nine missed by 0.07 on average, where their measured barriers average only 0.11 and none is over 0.25, so they miss the bar too. Of four barriers for electrons, two came out at about half the measured value, and one at over twice it. Larger barriers are unchecked, and the gaps weren't scored.", "properties": {"barrier for electrons": {"bar": "missed, with only four measured junctions against the six needed, which were 0.18 eV off on barriers that average 0.33", "least_change_taken_as_resolved": "0.35 eV"}, "barrier for holes": {"bar": "missed, with an error in a change of 0.25 eV, or 0.09 without one junction with scandium, where predicting no change has 0.17 and the bar is half of that", "least_change_taken_as_resolved": "0.35 eV"}}, "failed": {"barrier for holes, counting one junction with scandium, which was then left out of the family": "an error in a change of 0.25 eV, against a bar of 0.09 and 0.17 for predicting no change"}}, "limits": "The atoms are at rest and the interfaces abrupt. Each layer is taken as coherent and uniform, whether or not it could be grown so. This method's gaps are mostly too small, by up to about 0.3 eV in cubic III–V compounds, 0.5 in cubic II–VI ones and 0.9 in ZnO, so it can close a narrow gap that is really open. On this polar face the layers' polarisation gives them fields. The barriers are the steps at the interfaces, without those. An alloy's small cell can split its top valence bands without any strain, which lifts its valence edge. The small cell also mixes the valleys, so the conduction edge can lie 0.3 eV above the cell's lowest level, and is then uncertain by about 0.1. The line-up is the mean over two cuts of the alloy's cell, of which the first is shown.", "definition": "A barrier is the step in energy that a carrier meets in passing from the first layer into the second, as the mean of the superlattice's two interfaces. For electrons it is the second layer's conduction edge less the first's, and for holes the first layer's valence edge less the second's.", "barriers_eV": {"HSE06": {"electrons": 0.368, "holes": 0.201}, "HSE06 with spin–orbit coupling": {"electrons": 0.368, "holes": 0.202}}, "alignment_as_calculated": "of type I, with both carriers in the first layer, though its smaller barrier is near enough to zero for the method's error to change the type", "fields_along_0001_in_the_superlattices_layers_MV_per_cm": [-1.9, 2.2], "first_layer": {"material": "In0.0625Al0.25Ga0.6875N", "cell": "one special quasirandom structure of 32 atoms", "unstrained_a_by_Vegards_law_A": 3.184, "mean_strain_in_plane_percent": -2.58, "strain_along_growth_axis_percent": 1.5, "mean_tensile_stress_in_plane_GPa": -12.3, "mean_bond_lengths_A": {"Al–N": 1.875, "Ga–N": 1.927, "In–N": 2.071}, "band_gap_eV": {"HSE06": 3.553, "HSE06 with spin–orbit coupling": 3.553}, "HSE06_valleys_above_conduction_edge_eV": {"Γ": [0.0], "U": [1.8, 1.79, 1.79], "K": [2.24], "M": [2.97, 2.99, 2.96]}, "r2SCAN_splitting_of_top_two_valence_bands_by_strain_and_the_cells_low_symmetry_eV": 0.032, "structure_before_relaxing": {"cell_A": [[6.204, 0.0, 0.0], [-3.102, 5.373, 0.0], [0.0, 0.0, 10.487]], "symbols": ["Al", "N", "Ga", "N", "Ga", "N", "In", "N", "Ga", "N", "Ga", "N", "Al", "N", "Ga", "N", "Ga", "N", "Ga", "N", "Ga", "N", "Al", "N", "Ga", "N", "Ga", "N", "Al", "N", "Ga", "N"], "positions_A": [[-0.0, 1.791, 1.311], [-0.0, 1.791, 3.277], [1.551, 0.895, 3.933], [1.551, 0.895, 0.655], [-0.0, 1.791, 6.554], [-0.0, 1.791, 8.521], [1.551, 0.895, 9.176], [1.551, 0.895, 5.899], [-1.551, 4.477, 1.311], [-1.551, 4.477, 3.277], [-0.0, 3.582, 3.933], [-0.0, 3.582, 0.655], [-1.551, 4.477, 6.554], [-1.551, 4.477, 8.521], [-0.0, 3.582, 9.176], [-0.0, 3.582, 5.899], [3.102, 1.791, 1.311], [3.102, 1.791, 3.277], [4.653, 0.895, 3.933], [4.653, 0.895, 0.655], [3.102, 1.791, 6.554], [3.102, 1.791, 8.521], [4.653, 0.895, 9.176], [4.653, 0.895, 5.899], [1.551, 4.477, 1.311], [1.551, 4.477, 3.277], [3.102, 3.582, 3.933], [3.102, 3.582, 0.655], [1.551, 4.477, 6.554], [1.551, 4.477, 8.521], [3.102, 3.582, 9.176], [3.102, 3.582, 5.899]]}, "structure_after_relaxing": {"cell_A": [[6.204, 0.0, 0.0], [-3.102, 5.373, 0.0], [0.0, 0.0, 10.479]], "symbols": ["Al", "N", "Ga", "N", "Ga", "N", "In", "N", "Ga", "N", "Ga", "N", "Al", "N", "Ga", "N", "Ga", "N", "Ga", "N", "Ga", "N", "Al", "N", "Ga", "N", "Ga", "N", "Al", "N", "Ga", "N"], "positions_A": [[-0.024, 1.8, 1.346], [-0.017, 1.803, 3.235], [1.539, 0.904, 3.936], [1.52, 0.913, 0.852], [-0.012, 1.796, 6.542], [-0.116, 1.816, 8.462], [1.551, 0.881, 9.238], [1.548, 0.861, 5.895], [-1.549, 4.452, 1.37], [-1.554, 4.467, 3.301], [0.009, 3.583, 3.959], [-0.004, 3.542, 0.645], [-1.549, 4.464, 6.513], [-1.546, 4.376, 8.374], [-0.007, 3.579, 9.154], [0.013, 3.622, 5.906], [3.131, 1.802, 1.355], [3.11, 1.802, 3.294], [4.657, 0.89, 3.95], [4.69, 0.919, 0.596], [3.114, 1.793, 6.539], [3.221, 1.813, 8.466], [4.657, 0.898, 9.158], [4.655, 0.846, 5.881], [1.551, 4.484, 1.295], [1.55, 4.48, 3.242], [3.089, 3.591, 3.971], [3.109, 3.583, 0.62], [1.549, 4.48, 6.562], [1.549, 4.518, 8.473], [3.111, 3.583, 9.141], [3.089, 3.624, 5.916]]}}, "second_layer": {"material": "In0.125Al0.75Ga0.125N", "cell": "one special quasirandom structure of 32 atoms", "unstrained_a_by_Vegards_law_A": 3.167, "mean_strain_in_plane_percent": -2.05, "strain_along_growth_axis_percent": 1.35, "mean_tensile_stress_in_plane_GPa": -9.5, "mean_bond_lengths_A": {"Al–N": 1.884, "Ga–N": 1.934, "In–N": 2.075}, "band_gap_eV": {"HSE06": 4.122, "HSE06 with spin–orbit coupling": 4.123}, "HSE06_valleys_above_conduction_edge_eV": {"Γ": [0.0], "U": [1.36, 1.41, 1.35], "K": [1.61], "M": [2.22, 2.3, 2.23]}, "r2SCAN_splitting_of_top_two_valence_bands_by_strain_and_the_cells_low_symmetry_eV": 0.136, "structure_before_relaxing": {"cell_A": [[6.204, 0.0, 0.0], [-3.102, 5.373, 0.0], [0.0, 0.0, 10.305]], "symbols": ["In", "N", "Al", "N", "Al", "N", "Ga", "N", "Al", "N", "In", "N", "Al", "N", "Al", "N", "Ga", "N", "Al", "N", "Al", "N", "Al", "N", "Al", "N", "Al", "N", "Al", "N", "Al", "N"], "positions_A": [[-0.0, 1.791, 1.288], [-0.0, 1.791, 3.22], [1.551, 0.895, 3.865], [1.551, 0.895, 0.644], [-0.0, 1.791, 6.441], [-0.0, 1.791, 8.373], [1.551, 0.895, 9.017], [1.551, 0.895, 5.797], [-1.551, 4.477, 1.288], [-1.551, 4.477, 3.22], [-0.0, 3.582, 3.865], [-0.0, 3.582, 0.644], [-1.551, 4.477, 6.441], [-1.551, 4.477, 8.373], [-0.0, 3.582, 9.017], [-0.0, 3.582, 5.797], [3.102, 1.791, 1.288], [3.102, 1.791, 3.22], [4.653, 0.895, 3.865], [4.653, 0.895, 0.644], [3.102, 1.791, 6.441], [3.102, 1.791, 8.373], [4.653, 0.895, 9.017], [4.653, 0.895, 5.797], [1.551, 4.477, 1.288], [1.551, 4.477, 3.22], [3.102, 3.582, 3.865], [3.102, 3.582, 0.644], [1.551, 4.477, 6.441], [1.551, 4.477, 8.373], [3.102, 3.582, 9.017], [3.102, 3.582, 5.797]]}, "structure_after_relaxing": {"cell_A": [[6.204, 0.0, 0.0], [-3.102, 5.373, 0.0], [0.0, 0.0, 10.315]], "symbols": ["In", "N", "Al", "N", "Al", "N", "Ga", "N", "Al", "N", "In", "N", "Al", "N", "Al", "N", "Ga", "N", "Al", "N", "Al", "N", "Al", "N", "Al", "N", "Al", "N", "Al", "N", "Al", "N"], "positions_A": [[-0.013, 1.785, 1.313], [0.0, 1.662, 3.405], [1.56, 0.873, 3.922], [1.647, 0.818, 0.582], [-0.002, 1.758, 6.484], [-0.034, 1.798, 8.383], [1.572, 0.894, 8.982], [1.559, 0.873, 5.837], [-1.556, 4.482, 1.235], [-1.667, 4.555, 3.131], [0.006, 3.638, 3.957], [-0.003, 3.717, 0.56], [-1.575, 4.471, 6.496], [-1.574, 4.437, 8.368], [-0.001, 3.597, 8.973], [0.003, 3.579, 6.055], [3.108, 1.787, 1.296], [3.105, 1.789, 3.299], [4.647, 0.873, 3.923], [4.552, 0.817, 0.517], [3.105, 1.795, 6.424], [3.137, 1.826, 8.317], [4.634, 0.89, 8.972], [4.646, 0.869, 5.832], [1.553, 4.491, 1.219], [1.671, 4.561, 3.118], [3.101, 3.607, 3.843], [3.101, 3.608, 0.605], [1.576, 4.474, 6.505], [1.571, 4.474, 8.386], [3.101, 3.576, 9.015], [3.1, 3.589, 5.775]]}}, "superlattice_before_relaxing": {"cell_A": [[6.204, 0.0, 0.0], [-3.102, 5.373, 0.0], [0.0, 0.0, 31.192]], "symbols": ["Al", "N", "Ga", "N", "Ga", "N", "In", "N", "Ga", "N", "Ga", "N", "Al", "N", "Ga", "N", "Ga", "N", "Ga", "N", "Ga", "N", "Al", "N", "Ga", "N", "Ga", "N", "Al", "N", "Ga", "N", "Al", "N", "Ga", "N", "Ga", "N", "Ga", "N", "Ga", "N", "Ga", "N", "Ga", "N", "Ga", "N", "In", "N", "Al", "N", "Al", "N", "Ga", "N", "Al", "N", "In", "N", "Al", "N", "Al", "N", "Ga", "N", "Al", "N", "Al", "N", "Al", "N", "Al", "N", "Al", "N", "Al", "N", "Al", "N", "In", "N", "Al", "N", "Al", "N", "In", "N", "Ga", "N", "Al", "N", "Al", "N", "Al", "N"], "positions_A": [[-0.024, 1.8, 1.346], [-0.017, 1.803, 3.235], [1.539, 0.904, 3.936], [1.52, 0.913, 0.852], [-0.012, 1.796, 6.542], [-0.116, 1.816, 8.462], [1.551, 0.881, 9.238], [1.548, 0.861, 5.895], [-1.549, 4.452, 1.37], [-1.554, 4.467, 3.301], [0.009, 3.583, 3.959], [-0.004, 3.542, 0.645], [-1.549, 4.464, 6.513], [-1.546, 4.376, 8.374], [-0.007, 3.579, 9.154], [0.013, 3.622, 5.906], [3.131, 1.802, 1.355], [3.11, 1.802, 3.294], [4.657, 0.89, 3.95], [4.69, 0.919, 0.596], [3.114, 1.793, 6.539], [3.221, 1.813, 8.466], [4.657, 0.898, 9.158], [4.655, 0.846, 5.881], [1.551, 4.484, 1.295], [1.55, 4.48, 3.242], [3.089, 3.591, 3.971], [3.109, 3.583, 0.62], [1.549, 4.48, 6.562], [1.549, 4.518, 8.473], [3.111, 3.583, 9.141], [3.089, 3.624, 5.916], [-0.024, 1.8, 11.825], [-0.017, 1.803, 13.714], [1.539, 0.904, 14.415], [1.52, 0.913, 11.331], [-1.549, 4.452, 11.849], [-1.554, 4.467, 13.78], [0.009, 3.583, 14.438], [-0.004, 3.542, 11.124], [3.131, 1.802, 11.834], [3.11, 1.802, 13.773], [4.657, 0.89, 14.429], [4.69, 0.919, 11.075], [1.551, 4.484, 11.774], [1.55, 4.48, 13.721], [3.089, 3.591, 14.45], [3.109, 3.583, 11.099], [-0.013, 1.785, 17.032], [0.0, 1.662, 19.124], [1.56, 0.873, 19.64], [1.647, 0.818, 16.3], [-0.002, 1.758, 22.203], [-0.034, 1.798, 24.102], [1.572, 0.894, 24.701], [1.559, 0.873, 21.556], [-1.556, 4.482, 16.954], [-1.667, 4.555, 18.849], [0.006, 3.638, 19.676], [-0.003, 3.717, 16.278], [-1.575, 4.471, 22.215], [-1.574, 4.437, 24.087], [-0.001, 3.597, 24.692], [0.003, 3.579, 21.774], [3.108, 1.787, 17.015], [3.105, 1.789, 19.017], [4.647, 0.873, 19.642], [4.552, 0.817, 16.236], [3.105, 1.795, 22.143], [3.137, 1.826, 24.036], [4.634, 0.89, 24.691], [4.646, 0.869, 21.551], [1.553, 4.491, 16.938], [1.671, 4.561, 18.837], [3.101, 3.607, 19.562], [3.101, 3.608, 16.323], [1.576, 4.474, 22.224], [1.571, 4.474, 24.105], [3.101, 3.576, 24.734], [3.1, 3.589, 21.494], [-0.013, 1.785, 27.347], [0.0, 1.662, 29.44], [1.56, 0.873, 29.956], [1.647, 0.818, 26.616], [-1.556, 4.482, 27.269], [-1.667, 4.555, 29.165], [0.006, 3.638, 29.991], [-0.003, 3.717, 26.594], [3.108, 1.787, 27.331], [3.105, 1.789, 29.333], [4.647, 0.873, 29.957], [4.552, 0.817, 26.551], [1.553, 4.491, 27.253], [1.671, 4.561, 29.152], [3.101, 3.607, 29.878], [3.101, 3.608, 26.639]]}, "superlattice_after_relaxing": {"cell_A": [[6.204, 0.0, 0.0], [-3.102, 5.373, 0.0], [0.0, 0.0, 31.192]], "symbols": ["Al", "N", "Ga", "N", "Ga", "N", "In", "N", "Ga", "N", "Ga", "N", "Al", "N", "Ga", "N", "Ga", "N", "Ga", "N", "Ga", "N", "Al", "N", "Ga", "N", "Ga", "N", "Al", "N", "Ga", "N", "Al", "N", "Ga", "N", "Ga", "N", "Ga", "N", "Ga", "N", "Ga", "N", "Ga", "N", "Ga", "N", "In", "N", "Al", "N", "Al", "N", "Ga", "N", "Al", "N", "In", "N", "Al", "N", "Al", "N", "Ga", "N", "Al", "N", "Al", "N", "Al", "N", "Al", "N", "Al", "N", "Al", "N", "Al", "N", "In", "N", "Al", "N", "Al", "N", "In", "N", "Ga", "N", "Al", "N", "Al", "N", "Al", "N"], "positions_A": [[-0.001, 1.742, 1.342], [0.001, 1.756, 3.233], [1.548, 0.885, 3.959], [1.525, 0.886, 0.646], [-0.015, 1.786, 6.529], [-0.119, 1.81, 8.449], [1.545, 0.873, 9.217], [1.551, 0.848, 5.907], [-1.583, 4.471, 1.378], [-1.567, 4.462, 3.307], [0.003, 3.554, 3.927], [-0.004, 3.531, 0.883], [-1.546, 4.447, 6.504], [-1.543, 4.368, 8.363], [-0.005, 3.572, 9.138], [0.009, 3.606, 5.885], [3.099, 1.785, 1.308], [3.099, 1.782, 3.264], [4.654, 0.88, 3.942], [4.675, 0.886, 0.649], [3.116, 1.779, 6.543], [3.22, 1.804, 8.465], [4.658, 0.891, 9.141], [4.651, 0.838, 5.874], [1.579, 4.469, 1.372], [1.565, 4.46, 3.293], [3.096, 3.562, 3.982], [3.1, 3.578, 0.574], [1.544, 4.467, 6.54], [1.546, 4.513, 8.453], [3.108, 3.58, 9.113], [3.092, 3.605, 5.922], [-0.023, 1.804, 11.807], [-0.016, 1.816, 13.703], [1.559, 0.908, 14.349], [1.517, 0.916, 11.311], [-1.551, 4.452, 11.815], [-1.557, 4.468, 13.742], [0.005, 3.606, 14.412], [-0.001, 3.543, 11.107], [3.132, 1.81, 11.788], [3.114, 1.821, 13.718], [4.641, 0.901, 14.382], [4.695, 0.919, 11.057], [1.554, 4.484, 11.751], [1.555, 4.484, 13.699], [3.095, 3.593, 14.425], [3.107, 3.59, 11.067], [0.007, 1.783, 17.068], [0.002, 1.676, 19.154], [1.56, 0.89, 19.672], [1.648, 0.825, 16.276], [-0.002, 1.77, 22.22], [-0.034, 1.807, 24.11], [1.572, 0.901, 24.708], [1.56, 0.884, 21.576], [-1.556, 4.504, 16.983], [-1.67, 4.578, 18.872], [0.0, 3.654, 19.696], [0.005, 3.727, 16.36], [-1.574, 4.481, 22.231], [-1.574, 4.444, 24.094], [-0.001, 3.606, 24.698], [0.003, 3.59, 21.788], [3.101, 1.791, 17.035], [3.103, 1.801, 19.035], [4.647, 0.889, 19.669], [4.562, 0.822, 16.297], [3.106, 1.807, 22.162], [3.138, 1.836, 24.045], [4.633, 0.897, 24.696], [4.646, 0.882, 21.568], [1.56, 4.502, 16.996], [1.672, 4.576, 18.878], [3.104, 3.62, 19.587], [3.101, 3.623, 16.385], [1.577, 4.484, 22.236], [1.572, 4.482, 24.109], [3.1, 3.585, 24.742], [3.103, 3.599, 21.509], [-0.015, 1.792, 27.336], [-0.003, 1.664, 29.416], [1.555, 0.875, 29.936], [1.646, 0.822, 26.614], [-1.557, 4.487, 27.266], [-1.666, 4.555, 29.154], [0.001, 3.636, 29.991], [-0.003, 3.725, 26.589], [3.107, 1.79, 27.33], [3.103, 1.788, 29.317], [4.647, 0.876, 29.942], [4.549, 0.821, 26.549], [1.55, 4.497, 27.253], [1.664, 4.561, 29.146], [3.1, 3.605, 29.854], [3.099, 3.614, 26.638]]}, "run_times": ["r²SCAN+rVV10 relaxation of a strained layer in VASP, 2 runs (32 atoms): 1,095 to 1,895 s each on 16 vCPUs (AMD EPYC, Intel Xeon).", "r²SCAN and HSE06 levels of a strained layer in VASP, 2 runs (32 atoms): 877 to 1,959 s each on 16 vCPUs (AMD EPYC, Intel Xeon).", "r²SCAN levels of a strained layer, without and with spin–orbit coupling, in VASP, 2 runs (32 atoms): 665 to 1,375 s each on 16 vCPUs (AMD EPYC).", "r²SCAN relaxation of the superlattice in VASP, 2 runs (96 atoms): 1,433 to 1,621 s each on 60 vCPUs (Intel Xeon)."]}